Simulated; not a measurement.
{"formula": "Cu8Au2Si", "space_group": "C2/m", "property": "Mössbauer parameters", "of": {"nucleus": "197Au"}, "method": {"name": "r²SCAN", "program": "dft", "known_error": "Those of linear gold(I) were 11 to 38% too small, and those of square-planar gold(III) up to 1.9 mm/s off, most of all where the measured one is near zero."}, "notes": ["Spin–orbit coupling is left out, which can move the gradients at and beside Au. In our tests it moved some heavy elements' by next to nothing, and Bi's in Bi₂Se₃ by over half.", "Where the asymmetry is near 1, the signs and Vzz's axis say little."], "structure": {"cell": {"a": 13.297, "b": 3.739, "c": 5.863, "beta": 106.36}, "sites": [["Cu", "4i", 0.0836, 0, 0.4359], ["Cu", "4i", 0.17, 0, 0.9056], ["Cu", "4i", 0.368, 0, 0.8352], ["Cu", "4i", 0.4622, 0, 0.2719], ["Au", "4i", 0.2796, 0, 0.353], ["Si", "2a", 0, 0, 0]], "relaxed_in": "r²SCAN", "starting_structure": "a calculated one from the Alexandria database"}, "values": {"sites": {"Au": {"isomer_shift_mm_per_s": null, "quadrupole_splitting_mm_per_s": 0.36, "Vzz_1e21_V_per_m2": 2.93, "asymmetry": 0.99}}}, "ground_state": {"method": "r²SCAN", "program": "dft", "energy_above_hull_meV_per_atom": 32, "magnetic_order": "none"}, "notes_on_the_results": {"notes": ["The parameters are for atoms at rest. Velocities are for the γ ray of 77.3 keV. The splitting has the sign of eQVzz, for the ground level's tabulated quadrupole moment Q of +547 mb (Stone, IAEA, INDC(NDS)-0833, 2021).", "At Au the isomer shift comes out as +2.25 mm/s.", "At Au, a coarser mesh of k-points changes the quadrupole splitting by 0.03 mm/s.", "At Au the asymmetry is so near 1 that the quadrupole splitting and Vzz have no sign.", "By Löwdin's projections in the DFT code, Au's d orbitals hold 9.75 electrons, and dxy + dx²−y² − (dxz + dyz)/2 − dz² is 0.00, with z along the axis of Vzz. These counts move charge from anions to cations, so they compare only between sites with like neighbours, and to about 0.03 electron. A positive imbalance makes Vzz more positive, but uneven p orbitals, which aren't counted, often outweigh it.", "The isomer shift is against a source in Pt, from the density at the nucleus by a straight line that is fitted to the measured shifts of 12 sites. It misses those by nearly a fifth of their range, so the shift isn't given as a value."]}, "run_times": {"this_property": ["r²SCAN single point with electric field gradients (11 atoms, 1,440 k-points): 33 s on 16 vCPUs (Intel Xeon).", "r²SCAN single point with electric field gradients on a coarser k-mesh as a check (11 atoms, 720 k-points): 97 s on 4 vCPUs (Intel Xeon).", "r²SCAN single point (11 atoms, 648 k-points): 28 s on 16 vCPUs (AMD EPYC).", "Together these used 23 vCPU-minutes."]}}